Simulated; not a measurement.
{"film": "amorphous InGaZnO₄", "defect": "one H in an oxygen vacancy", "series": "Single H atoms in oxygen vacancies in amorphous InGaZnO₄, from site to site", "method": "Plane-wave PAW DFT in our DFT code, at the one k-point (¼, ¼, ¼) and at the film's own fixed lattice. r²SCAN found the structures, with the middle of a smooth cutoff at 330 eV in the searches and then at 540 eV. HSE06, DD-PBE0 and HISS are single points at those structures, at 510 eV. DD-PBE0 has 1/ε∞ = 0.276 of exact exchange, by the film's calculated ε∞, and HISS is a double range-separated hybrid. An even number of electrons was relaxed without spin, and then tested for a lower magnetic state in r²SCAN, but in the hybrids only at saddles with a narrow gap. \"HSE06, relaxed\" is no single point, but has each structure converged again in HSE06. At each charge DFT relaxed starting structures about the site, and for a full shell that stayed there a learned potential proposed more. The lowest form at the site was taken, which needn't be the lowest in the cell. Where hops were searched, it then settled, step by step, into any lower minimum that it reaches with its electrons kept, either over less than 0.2 eV or, if that minimum is no hop away, by a way no higher than its lowest hop. Values are for the settled form unless they say otherwise. Only forms with the H on metal were searched, and a hydroxyl beside trapped electrons may lie lower. Further electrons count as the defect's if a metal within 4.2 Å of the H has a good share of them, so their trap may be a new bond beside it. Some starts at −1 moved metals or an O by 1 to 3 Å to make room for one, and how fast such a form arises is unknown. The learned potential followed up only the first round of those starts, and only where that gave a new or lower form. A formation energy has the Fermi level at the conduction edge, counts O from ½O₂ and H from ½H₂ at rest, and has Kumagai and Oba's correction for a charge's images. A level (q/q′) is the Fermi level at which those charges tie. Levels are counted from the same method's conduction edge in the perfect cell, with its atoms at rest, so a negative one is in the gap and a positive one in the band. That edge is at Γ, from a 2×2×2 mesh. Electrons that spread over more than a quarter of the atoms are the band's, and give no value. Atoms' shares and charges, lengths and harmonic wavenumbers are r²SCAN's. A free energy adds the ideal gas and three modes for each atom that comes or goes, and no other change in the film's vibrations or edges. To see whether the glass itself had relaxed, each full shell's form was undone, with any missing O put back in the best of up to 25 holes. A form one hop away wasn't, and may include such a gain. It's the end of one of the lowest few hops, and others may end lower. In, Ga and Zn count as bonded to O within 2.65, 2.35 and 2.5 Å, and to H within 2.45, 2.2 and 2.25. A bond to O is broken or made if it passes that by 0.15 Å on both sides. Coordinates are in Å from the O, the vacant site, the H or the middle of two H.", "film's_making": "The film is modelled by 8 cubic, periodic and stoichiometric cells of 168 atoms, with no surface and no hydrogen of their own. A learned potential cooled each from a melt, at 10 K/ps from 1,900 to 700 K, at no pressure. r²SCAN relaxed the cells to zero pressure, though a cube keeps a shear stress of about 1 GPa, and aged them: it put a vacancy (neutral, and +2) or a proton at each O, or a hydride beside each metal atom, relaxed, undid that and relaxed again, and kept any form that was over 0.04 eV lower with no O–O or metal–metal bond. A wider search can still find lower ones. A sputtered or ALD film isn't made so, and its structure may differ.", "known_errors": "At 34 sites r²SCAN's search was repeated with twice the effort and another seed. Of their 60 forms, 49 kept their energy within 0.05 eV. Seven came out lower, by up to 0.4 eV (about 30% of r²SCAN's gap), and four higher, by up to 0.75. Forms in five compositions were relaxed again in cells eight times as large, in r²SCAN at the lower cutoff and with no new search. Some bare vacancies then gave their electrons to the band, and fell by 0.4 to 1.5 eV (30% of r²SCAN's gap or more), so the small cell can hold forms that a film wouldn't. They were all three neutral ones whose filled level lay within 0.3 eV of the conduction edge, three of 13 from there to 0.7, and seven of nine at +1 within 0.6, but none of 13 deeper forms. With electrons kept at the defect, 39 levels moved by 0.05 eV (root mean square; 4% of that gap), and 81 formation energies by 0.06, but 20 others, in which more than five atoms move over 0.5 Å, by 0.18 (15%). At the same structures, 16 r²SCAN levels differed in VASP by 0.04 eV, and 40 formation energies by 0.07 (root mean squares; 3 and 5% of the gap). From each method's conduction edge, 29 levels lay on average 0.57 eV higher in r²SCAN than in the RPA with G₀W₀'s edge, and 0.40 higher in HSE06 (19 and 14% of G₀W₀'s gap). DD-PBE0's and HISS's differed from the RPA's by 2 and 5% of it (root mean squares), though their gaps are 17% wider. Those tests were made before starts that rearrange the film were added at −1. With about twice the starts, that form's energy then stayed within 0.05 eV at 11 of 16 sites, fell at two, by up to 0.7 eV (about half of r²SCAN's gap), and rose at three, by up to 0.5. In cells eight times as large, 20 forms with two electrons trapped beside one H were relaxed again too. Five of the nine whose filled level lay over r²SCAN's conduction edge or within 0.3 eV of it gave them to the band, but none of 11 deeper ones. With their electrons kept, their levels moved by 0.05 eV (root mean square; 3% of r²SCAN's gap). ", "lab_check": "We found no measured thermodynamic level or formation energy of this defect in an amorphous film, so those and their trends with composition are unchecked. In crystalline ZnO, r²SCAN makes H on an O site a shallow donor, as is observed. Five of hydrogen's harmonic wavenumbers in crystalline ZnO and In₂O₃ were 5.3% from measured ones in r²SCAN (root mean square, with the stretches' anharmonicity taken out), which just misses our bar of 5%. This defect's two were 8% low and 5% high. HSE06's gap of amorphous InGaZnO₄ is 21% under measured ones, and DD-PBE0's and HISS's are 8 to 9% over.", "cell": {"atoms": "In24 Ga24 Zn24 O96", "side_Å": 12.96, "film's_density_g/cm³": 5.84}, "site": "cell 4, site 130 (Ga2Zn), an O that was chosen at random, apart from its cell's others", "that_O_in_the_perfect_film": {"its_metals_(and_how_many_O_each_has)": "Ga at 1.93 Å (4 O), Zn at 1.95 Å (5 O), Ga at 1.97 Å (5 O)", "Bader_charge_e": -1.31, "electron's_potential_energy_over_the_mean_at_O_eV": 0.62, "atoms_within_3.5_Å_xyz": "O 0.00 0.00 0.00; Ga -1.16 -1.03 -1.14; Zn 1.81 0.53 -0.50; Ga -1.32 0.34 1.42; O -2.49 -0.36 0.00; O -0.69 -2.71 -0.48; O -0.15 1.62 2.34; O 2.49 -0.08 1.47; O -1.42 2.67 -0.19; O -1.14 -0.54 -2.94; Ga 1.43 0.70 2.78; O 2.67 -1.32 -1.18; O 1.67 1.01 -2.58; O -1.69 -1.31 2.43; In 1.36 -2.99 -0.82; Zn -0.04 0.97 -3.33; Zn -1.64 -2.85 1.17"}, "cell's_gap_eV": {"r²SCAN": 1.54, "HSE06": 2.65, "DD-PBE0": 3.6, "HISS": 3.55, "HSE06, relaxed": 2.73}, "calculated_static_permittivity_in_the_correction": 13.1, "charges": [{"charge": "+1", "starting_structures": "28", "hydrogen_is": "H on metal", "hydrogen": [{"nearest_O_Å": 2.68, "its_metals": "Zn at 1.65 Å (4 O), Zn at 1.67 Å (3 O)", "Bader_charge_e": -0.43}], "from_the_chosen_site_Å": 1.47, "film's_change": {"furthest_move": "Zn by 1.32 Å", "move_over_0.5_Å": "1 Zn and 1 O", "bonds_broken": "1 In–O, 1 Ga–O and 1 Zn–O"}, "atoms_within_3.5_Å_xyz": "H 0.00 0.00 0.00; Zn 1.45 -0.72 -0.35; Zn -0.37 1.31 0.97; O -0.75 0.10 2.57; O -2.10 1.68 0.22; O 1.16 -0.33 -2.42; O -2.43 -1.29 0.23; O 2.74 0.71 0.03; O 1.77 -1.54 1.62; Ga -2.19 -0.97 2.04; Zn -0.57 -0.36 -3.13; Ga 0.85 -0.80 3.04; O 0.29 3.10 1.21; Ga -1.96 -2.52 -1.06; Ga -2.03 2.25 -1.49; O 2.12 -2.60 -0.98", "H's_wavenumbers_cm⁻¹": [1692, 913, 588], "formation_energy_eV": {"r²SCAN": 2.34, "HSE06": 2.32, "DD-PBE0": 2.72, "HISS": 2.72, "HSE06, relaxed": 2.35}, "of_which_the_images'_correction_in_r²SCAN_eV": 0.1, "to_add_for_a_free_energy_eV": {"for its H, against 0.05 bar of H₂": {"100 °C": 0.31}, "note": "Those two gases can't be in equilibrium together. In H₂, water sets a far lower potential for O, which wasn't calculated."}}, {"charge": "0", "starting_structures": "10, of which 8 gave electrons to the conduction band", "hydrogen_is": "H on metal", "hydrogen": [{"nearest_O_Å": 2.57, "its_metals": "Zn at 1.70 Å (4 O), Ga at 1.86 Å (4 O)", "Bader_charge_e": -0.48}], "trapped_electrons": "weren't traced to particular atoms", "from_the_chosen_site_Å": 0.83, "film's_change": {"furthest_move": "O by 2.47 Å", "move_over_0.5_Å": "2 O", "bonds_broken": "2 Ga–O", "bonds_made": "1 In–O, 1 Ga–O and 1 Zn–O"}, "trapped_electrons'_Kohn–Sham_level_eV": {"HSE06": -2.17, "DD-PBE0": -3.08, "HISS": -2.94, "HSE06, relaxed": -2.02}, "formation_energy_eV": {"r²SCAN": 5.66, "HSE06": 5.69, "DD-PBE0": 5.73, "HISS": 6.07, "HSE06, relaxed": 5.68}}, {"charge": "−1", "starting_structures": "107, of which 65 gave electrons to the conduction band, 4 went to another place or bonding and 3 trapped their charge elsewhere in the film", "hydrogen_is": "H on metal", "hydrogen": [{"nearest_O_Å": 2.689, "its_metals": "Zn at 1.65 Å (3 O), Zn at 1.66 Å (4 O)", "Bader_charge_e": -0.44}], "trapped_electrons": {"of_the_highest_filled_level": "Ga with 3 O has 26% (and gains 0.80 e), In with 5 O has 11% (and gains 0.26 e)", "closest_of_those_metals": "Ga–In at 2.78 Å, against 3.22 in the perfect film"}, "from_the_chosen_site_Å": 1.48, "film's_change": {"furthest_move": "Zn by 1.35 Å", "move_over_0.5_Å": "1 Zn, 3 O, 1 In and 1 Ga", "bonds_broken": "1 In–O, 2 Ga–O and 2 Zn–O", "bonds_made": "1 In–O and 1 Ga–O"}, "atoms_within_3.5_Å_xyz": "H 0.00 0.00 0.00; Zn -0.39 1.26 0.99; Zn 1.44 -0.76 -0.33; O 1.13 -0.32 -2.42; O -0.77 0.08 2.62; O -2.41 -1.29 0.31; O -2.13 1.73 0.26; O 2.77 0.67 0.03; O 1.77 -1.54 1.65; Ga -1.65 -2.48 -0.93; Zn -0.61 -0.35 -3.11; Ga -2.22 -0.98 2.11; O 0.48 2.91 1.27; Ga 0.85 -0.82 3.08; Ga -1.99 2.20 -1.50; O -0.36 2.62 -2.18; O 2.08 -2.63 -0.98", "H's_wavenumbers_cm⁻¹": [1724, 939, 580], "trapped_electrons'_Kohn–Sham_level_eV": {"r²SCAN": -0.27, "HSE06": -0.82, "DD-PBE0": -1.65, "HISS": -1.28, "HSE06, relaxed": -0.95}, "formation_energy_eV": {"r²SCAN": 4.18, "HSE06": 3.93, "DD-PBE0": 3.58, "HISS": 3.94, "HSE06, relaxed": 3.89}, "of_which_the_images'_correction_in_r²SCAN_eV": 0.05, "to_add_for_a_free_energy_eV": {"note": "Those two gases can't be in equilibrium together. In H₂, water sets a far lower potential for O, which wasn't calculated."}}], "level_(+1/−1)_from_the_conduction_edge_eV": {"r²SCAN": 0.92, "HSE06": 0.8, "DD-PBE0": 0.43, "HISS": 0.61, "HSE06, relaxed": 0.77}, "stable_charge_at_the_conduction_edge,_before_any_hop": {"r²SCAN": "+1", "HSE06": "+1", "DD-PBE0": "+1", "HISS": "+1", "HSE06, relaxed": "+1"}, "those_methods_agree_on_it": true, "formation_energy_of_this_site's_vacancy_with_no_H,_before_any_settling_elsewhere,_by_charge_eV": {"+2": {"r²SCAN": 2.13, "HSE06": 2.28, "DD-PBE0": 3.09, "HISS": 3.11, "HSE06, relaxed": 2.33}, "0": {"r²SCAN": 3.6, "HSE06": 3.41, "DD-PBE0": 3.46, "HISS": 3.73, "HSE06, relaxed": 3.41}}, "energy_of_filling_it_from_H₂,_for_each_H,_with_electrons_at_the_conduction_edge_eV": {"from charge 0 to +1": {"r²SCAN": -1.26, "HSE06": -1.09, "DD-PBE0": -0.74, "HISS": -1.01, "HSE06, relaxed": -1.06}, "from charge +2 to +1": {"r²SCAN": 0.21, "HSE06": 0.04, "DD-PBE0": -0.37, "HISS": -0.38, "HSE06, relaxed": 0.01}}, "notes": ["At charge 0, the form given is a separate and much higher structure, and not the lowest charge's form with one electron fewer, so no level is taken from it.", "At charge −1, in r²SCAN, the highest filled level lies over the conduction edge or within 0.3 eV of it, so in a larger cell the band may take its electrons.", "At charge −1, the film doesn't go back once the defect is undone, but in r²SCAN stays 0.20 eV over where it began."], "note_on_the_runs": "A run of rough relaxations has up to four, with the time of all and the steps of the longest.", "run_times": ["rough r²SCAN relaxations of a search, in our DFT code, 63 runs (168 atoms): 55 to 1,849 s each on 4 vCPUs (AMD EPYC, AMD EPYC 9755, Intel Xeon).", "relaxations with a learned potential, and not DFT, 2 runs (168 atoms): 6 to 7 s each on one shared H100.", "rough r²SCAN relaxations of a search, in our DFT code, 9 runs (168 atoms): 63 to 268 s each on 8 vCPUs (AMD EPYC).", "r²SCAN relaxation and single point, in our DFT code, 5 runs (168 atoms): 215 to 648 s each on 8 vCPUs (AMD EPYC, AMD EPYC 9755).", "single points in HSE06, DD-PBE0, HISS, with the search for lower states, in our DFT code, 3 runs (168 atoms): 44 to 196 s each on one H100.", "HSE06 relaxation and single point, in our DFT code, 3 runs (168 atoms): 25 to 62 s each on one H100.", "single points in HSE06, DD-PBE0, HISS, with the search for lower states, in our DFT code, 2 runs (168 atoms): 42 to 51 s each on one H200.", "HSE06 relaxation and single point, in our DFT code, 2 runs (168 atoms): 23 to 25 s each on one H200.", "r²SCAN force constants by finite differences, in our DFT code, 3 runs (168 atoms): 215 to 309 s each on 8 vCPUs (AMD EPYC, AMD EPYC 9755).", "the molecule O₂ in each method, in our DFT code (2 atoms): 231 s on 8 vCPUs (AMD EPYC).", "the molecule H₂ in each method, in our DFT code (2 atoms): 114 s on 8 vCPUs (AMD EPYC).", "r²SCAN relaxation and single point, in our DFT code (168 atoms): 13 s on one H200.", "single points in r²SCAN, HSE06, DD-PBE0, HISS, with the search for lower states, in our DFT code (168 atoms): 118 s on one H200.", "single points in HSE06, with the search for lower states, in our DFT code (168 atoms): 38 s on one H200."]}